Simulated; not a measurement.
{"formula": "Li2PbNpBr8", "space_group": "P-1", "property": "band gap", "method": {"name": "HSE06, without phonons or spin–orbit coupling", "program": "dft", "known_error": "We have no test on such magnets, and in our tests on four magnetic dioxides of actinides HSE06 missed the measured gap by 0.3 eV on average."}, "notes": ["The least direct gap is taken within one spin.", "Spin–orbit coupling, which is left out, splits a partly filled f shell, and may change this gap markedly.", "Coordinates of k are in the reciprocal axes of the conventional cell.", "The remaining notes are on the crystal's structure and ground state.", "A partly filled 5f shell has several states in r²SCAN, and a calculation can end in one that is up to 0.1 eV per atom above the lowest, with another gap and another ranking of the magnetic orders.", "The ground state's moments on neptunium are the spins alone, without the orbital moments that spin–orbit coupling brings. The real moments on neptunium, and their order, may be quite different, or they may vanish.", "r²SCAN puts the filled 5f levels of neptunium too high and the empty ones too low, so the real gap may be much wider than r²SCAN's, as it was by 1.5 to 2 eV in our tests of three dioxides.", "r²SCAN+rVV10 can choose the wrong magnetic order, or give one to a crystal that really has none."], "caution": "The crystal's structure or ground state is in some doubt; see the notes after the results.", "values": {"band_gap_eV": 2.36, "gap_type": "indirect, but nearly direct", "valence_top_at": "zone-boundary point k = (0.5, 0, −0.5)", "conduction_bottom_at": "zone-boundary point k = (0.5, 0, 0)", "least_direct_gap_eV": 2.37, "least_direct_gap_at": "zone-boundary point k = (0.5, 0, −0.5)", "band_gap_with_spin_orbit_eV": null}, "structure": {"cell": {"a": 6.766, "b": 6.878, "c": 8.703, "alpha": 71.86, "beta": 89.97, "gamma": 78.56}, "sites": [["Li", "2i", 0.4611, 0.3475, 0.176], ["Pb", "1a", 0, 0, 0], ["Np", "1b", 0, 0, 0.5], ["Br", "2i", 0.0957, 0.269, 0.2035], ["Br", "2i", 0.126, 0.2351, 0.6709], ["Br", "2i", 0.3775, 0.7531, 0.5399], ["Br", "2i", 0.4151, 0.7369, 0.0695]], "relaxed_in": "r²SCAN+rVV10", "starting_structure": "a calculated one from the Alexandria database"}, "ground_state": {"method": "r²SCAN+rVV10", "program": "dft", "energy_above_hull_meV_per_atom": 45, "band_gap_eV": 1.37, "band_gap_with_spin_orbit_eV": 1.29, "magnetic_order": "ferromagnetic", "kind_of_order_is_decided_in_this_method": false}, "notes_on_the_results": {"notes": ["Both edges belong to the majority spin.", "HSE06 with spin–orbit coupling isn't set up here for magnets. The change that the coupling makes in r²SCAN+rVV10 would leave a gap of 2.28 eV, but what it does to this partly filled shell there needn't hold in HSE06.", "The remaining notes are on the crystal's structure and ground state.", "The magnetic order is undecided, since the lowest states are too close to rank with confidence.", "The gap depends on the order: in r²SCAN+rVV10 and on the same k-points, another state, with opposed spins and no net moment, has a gap that is 0.05 eV wider."]}, "run_times": {"this_property": ["HSE06 single point with band energies, 2 runs (12 atoms, 18 k-points, bands at 6 k-points, spin-polarised): 4.3 to 7.3 min each on 16 vCPUs (Intel Xeon).", "PBEsol+U single point, 2 runs (12 atoms, 12 k-points, spin-polarised): 21 s to 2.4 min each on 4 vCPUs (Intel Xeon).", "PBEsol+U search for the lowest filling of the orbitals (12 atoms, 12 k-points, spin-polarised, light settings): 2.5 min on 4 vCPUs (Intel Xeon).", "Together these used 3.4 vCPU-hours."]}}